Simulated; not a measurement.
{"formula": "MnPtGa", "space_group": "P-62m", "property": "orbital make-up of the electronic states", "method": {"name": "r²SCAN, with Löwdin's projections of the states", "program": "our DFT code", "known_error": "In our tests on 61 crystals, our DFT code and VASP agreed within 0.05 eV on a centre and 1 point on a share nine times in ten, but another choice of orbitals often changes a share by 10 to 60% of itself, and typically moves a centre by 0.1 eV, or by 0.3 for an early metal's d and 0.7 for a metal's p."}, "notes": ["Our DFT code projects the states on free atoms' orbitals, made orthogonal by Löwdin's method, and our own script averages over energy, so counts and shares are approximate.", "A shell's centre is the mean energy of the middle 80% of its filled states, over all its element's atoms, and its marks are the means around their 10% and 90% points. Its count includes its share of the bonds, so a formally empty shell has one too.", "Energies are from the Fermi level, and states are counted down to −12 eV, or −17 for Ga 4s and Ga 4p. A shell may have gaps between its marks, so its centre is a mean and needn't be a level. Weight in a distant band can pull a mark far out, and the centre too.", "Densities of states are of both spins, and are converged to about 5%, except beside narrow peaks and in dips. Those at the Fermi level are averaged over about 0.1 eV, so beside a steep edge they take in its tail.", "The rest of the states lies in shells that aren't named, such as most elements' outer s, or in no orbital, as between the atoms. Most metals' empty p shells aren't projected on, so their neighbours' counts and shares take in part of that weight.", "These states are calculated without spin–orbit coupling, which would split Pt 5d.", "The remaining notes are on the crystal's structure and ground state.", "r²SCAN can give a metal moments that are too large, or that the real one lacks, and can choose the wrong order.", "r²SCAN's large moments on Mn made several metals' volumes over 5% too large in our tests."], "values": {"filled_shells": {"Mn 3d": {"electrons_per_atom": 5.5, "centre_eV": -3.06, "lower_mark_eV": -5.0, "upper_mark_eV": -1.3}, "Pt 5d": {"electrons_per_atom": 9.0, "centre_eV": -3.95, "lower_mark_eV": -5.7, "upper_mark_eV": -1.9}, "Ga 4s": {"electrons_per_atom": 1.2, "centre_eV": -7.18, "lower_mark_eV": -9.8, "upper_mark_eV": -1.9}, "Ga 4p": {"electrons_per_atom": 2.5, "centre_eV": -3.92, "lower_mark_eV": -7.7, "upper_mark_eV": -0.6}}, "states_at_the_fermi_level_per_eV_per_atom": 0.38, "mean_states_per_eV_per_atom_in_ranges_from_the_fermi_level": {"−1.5 to 0 eV": 0.46, "−0.3 to 0 eV": 0.4, "0 to 0.3 eV": 0.3, "0 to 1.5 eV": 0.38}, "shares_at_the_fermi_level_percent": {"Ga 4p": 30, "Pt 5d": 27, "Mn 3d": 25, "Ga 4s": 5, "the rest": 13}, "states_at_the_fermi_level_per_eV_per_atom_of_its_element": {"Mn 3d": 0.28, "Pt 5d": 0.31, "Ga 4s": 0.057, "Ga 4p": 0.34}}, "structure": {"cell": {"a": 7.267, "c": 2.976}, "sites": [["Mn", "3f", 0.3774, 0, 0], ["Pt", "1a", 0, 0, 0], ["Pt", "2d", "1/3", "2/3", 0.5], ["Ga", "3g", 0.7063, 0, 0.5]], "relaxed_in": "r²SCAN", "starting_structure": "a calculated one from the Alexandria database"}, "ground_state": {"method": "r²SCAN", "program": "our DFT code", "energy_above_hull_meV_per_atom": 27, "magnetic_order": "ferromagnetic"}, "notes_on_the_results": {"notes": ["Within 1.5 eV of the Fermi level the density of states, per eV and atom and averaged over about 0.1 eV, is highest (0.77) at +1.45 eV. Within 1.5 eV of the Fermi level it is lowest (0.23) at +0.30 eV.", "The remaining notes are on the crystal's structure and ground state.", "The crystal lies 27 meV per atom above another structure of this formula, a measured one (COD 1523336) in space group P6_3/mmc."]}, "run_times": {"this_property": ["Our DFT code, r²SCAN single point with density of states (9 atoms, 432 k-points, 2,662-point k-mesh for the density of states, spin-polarised): 73 s on 16 vCPUs (AMD EPYC)."]}}